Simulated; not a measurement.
{"formula": "SrLaTi2O6", "space_group": "Pc", "property": "magnetic ordering temperature, exchange couplings and magnons", "method": {"name": "r²SCAN+U (U = 1.4 eV on Ti) fit to collinear orders' energies, with a classical Monte Carlo", "program": "The DFT code and UppASD 6.0.2", "known_error": "On oxides and fluorides with a U it was mostly too low, and came within a quarter of the measured ordering temperature for 7 of 9 in our first test but only 1 of 11 in a second, where it gave 0.1 to 2 times the measured one, and it was far too high for a ferromagnetic iodide."}, "notes": ["The couplings are from the energies of collinear orders, with the relaxed crystal held. 21 runs were made, in cells of up to 40 atoms. The k-meshes have 36 to 72 points.", "The Curie–Weiss temperature is much rougher than an ordering temperature, and can have the wrong sign where couplings compete.", "A coupling's neighbours are the number of such pairs that an atom of its first site has, on average.", "With the same couplings, quantum spins S would have mean-field and Curie–Weiss temperatures (S + 1)/S times as large as these classical ones.", "With a U the couplings and magnons may still be too strong. Classical spins order too low, which can hide that in the temperature.", "An element's sites are numbered as they come in the structure.", "The remaining notes are on the crystal's structure and ground state.", "r²SCAN+U can choose the wrong magnetic order, or give one to a crystal that really has none.", "A U can give moments to a compound with one d electron that really has none, as it does the metal SrVO₃, and VO₂, whose ions really pair.", "With a U, an order of the d orbitals can distort a crystal far more than it really does."], "caution": "Some of these results are doubtful; see the notes after them.", "values": {"curie_temperature_K": 17, "mean_field_temperature_K": 27, "curie_weiss_temperature_K": 27, "model_keeps_the_order": true, "magnon_bandwidth_meV": 34, "spin_wave_stiffness_meV_Å2": 29, "exchange_stiffness_pJ_per_m": 0.1, "mean_spins_with_what_they_induce_μB": {"Ti2": 1.0}, "chief_couplings": [{"pair": "Ti2–Ti2", "distance_Å": 5.56, "neighbours": 2, "J_meV": 1.27}, {"pair": "Ti2–Ti2", "distance_Å": 5.56, "neighbours": 2, "J_meV": 0.63}, {"pair": "Ti2–Ti2", "distance_Å": 5.59, "neighbours": 2, "J_meV": 1.4}, {"pair": "Ti2–Ti2", "distance_Å": 5.59, "neighbours": 2, "J_meV": 0.95}, {"pair": "Ti2–Ti2", "distance_Å": 7.87, "neighbours": 2, "J_meV": -0.8}]}, "structure": {"cell": {"a": 5.573, "b": 5.553, "c": 9.635, "beta": 124.87}, "sites": [["Sr", "2a", 0, 0.2283, 0], ["La", "2a", 0.4927, 0.2788, 0.4989], ["Ti", "2a", 0.2474, 0.248, 0.7501], ["Ti", "2a", 0.7456, 0.2495, 0.2488], ["O", "2a", 0.0036, 0.4763, 0.7789], ["O", "2a", 0.0721, 0.0292, 0.2838], ["O", "2a", 0.4387, 0.4817, 0.2201], ["O", "2a", 0.4959, 0.0314, 0.7149], ["O", "2a", 0.5446, 0.26, 0.9942], ["O", "2a", 0.9354, 0.2428, 0.5045]], "relaxed_in": "r²SCAN+U (U = 1.4 eV on Ti)", "starting_structure": "a guess, made by putting other elements into another crystal's structure, and relaxing or resizing it with learned potentials"}, "ground_state": {"method": "r²SCAN+U", "program": "dft", "energy_above_hull_meV_per_atom": 4, "magnetic_order": "ferromagnetic"}, "notes_on_the_results": {"notes": ["They are fitted to E = −Σ J e·e over pairs of unit vectors, so a positive J favours parallel spins. There are 7 couplings, out to 7.9 Å, which take in those of longer bonds. Of the couplings, 2 are too small to tell from none, and taken as none. The fit has no separate term for one bond within that reach, at 7.87 Å, so its coupling is either missing or taken in by others. The fit misses the energies by 0.17 meV per spin, where those energies span 8.8 meV per spin. So large a misfit could hide weak couplings that matter, so the results are rough.", "All of one atom's couplings add up to: Ti2 +6.89 meV.", "In the model this order is stable against every small turn, so no spiral, canting or other order lies lower.", "The magnons are from linear spin-wave theory without anisotropy. Their stiffness is the geometric mean of three principal values that run from 12 to 130 meV Å².", "The remaining notes are on the crystal's structure and ground state.", "The crystal's relaxation began in space group Pmn2_1 with 20 atoms in the primitive cell, and didn't keep that symmetry."]}, "run_times": {"this_property": ["r²SCAN+U single point, 21 runs (spin-polarised): from 16 s (20 atoms, 72 k-points) to 89 s (40 atoms, 45 k-points) on 16 vCPUs (AMD EPYC), summing to 18 min.", "UppASD, classical Heisenberg Monte Carlo temperature scan with the model's ground state and spin waves (2 spins and 10 couplings per cell, supercells of some thousands of spins): 14 s on 16 vCPUs (Intel Xeon).", "Together these used 5.0 vCPU-hours."]}}